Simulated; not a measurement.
{"formula": "Mg2SnO4", "space_group": "P4_122", "property": "quasiparticle band gap", "method": {"name": "G₀W₀ from r²SCAN, without phonons or spin–orbit coupling, but for the values that name the coupling", "program": "dft", "known_error": "In our tests on 25 oxides such as SnO₂, CaO and LaAlO₃, G₀W₀ from r²SCAN missed 12 measured band gaps by 0.4 eV on average, either way, and lay 0.3 above 13 edges of absorption."}, "notes": ["For the gap with spin–orbit coupling, each band edge is moved as the coupling moves it in r²SCAN.", "Excitons absorb light below this gap: by some tens of meV in a covalent semiconductor, by up to several tenths of an eV in an oxide, and by 1 to 4 eV where molecular ions or separate groups, such as NO₂⁻ or VO₄³⁻, hold them.", "The DFT code gives the quasiparticle levels, and our own scripts extrapolate them in plane waves and k-points and interpolate them onto a denser mesh of k-points."], "values": {"band_gap_eV": 5.78, "gap_type": "indirect", "valence_top_at": "X", "conduction_bottom_at": "Γ", "least_direct_gap_eV": 5.89, "least_direct_gap_at": "Γ", "numerical_error_eV": 0.08, "quasiparticle_weight_at_valence_top": 0.79, "quasiparticle_weight_at_conduction_bottom": 0.85, "gap_between_the_same_states_in_r²SCAN_eV": 3.77, "gap_between_the_same_states_with_bare_exchange_eV": 12.9, "band_gap_with_spin_orbit_eV": 5.79, "least_direct_gap_with_spin_orbit_eV": 5.89}, "structure": {"cell": {"a": 6.113, "c": 8.635}, "sites": [["Mg", "4a", 0, 0.2326, 0], ["Mg", "4c", 0.251, 0.251, 0.375], ["Sn", "4b", 0.5, 0.2343, 0], ["O", "8d", 0.0132, 0.2532, 0.7578], ["O", "8d", 0.2552, 0.4782, 0.9905]], "relaxed_in": "r²SCAN", "starting_structure": "a calculated one from the Alexandria database"}, "ground_state": {"method": "r²SCAN", "program": "dft", "energy_above_hull_meV_per_atom": 0, "band_gap_eV": 3.77, "band_gap_with_spin_orbit_eV": 3.77, "magnetic_order": "none"}, "notes_on_the_results": {"notes": ["On 18 k-points, with the screening and the empty bands cut off at 100 eV, G₀W₀'s gap is an unconverged 5.36 eV. Extrapolating the mesh, from 8 and 18 points, changes that by −0.01 eV. Extrapolating the basis, by runs with harder PAW files and cutoffs of up to 260 eV on a coarser mesh, and by a remainder that is fitted to higher cutoffs in small cells, changes it by +0.44 eV. An edge lies between the mesh's points, where the correction is interpolated. The numerical error is about ±0.08 eV, mostly from the basis.", "Spin–orbit coupling changes r²SCAN's gap by under 0.02 eV."]}, "run_times": {"this_property": ["G₀W₀@r²SCAN quasiparticle energies with their ground state, 4 runs (28 atoms): from 23 s (2 k-points, 849 bands, 100 eV screening cutoff) to 80 s (2 k-points, 1,685 bands, 165 eV screening cutoff) on 4 vCPUs (AMD EPYC), summing to 3.4 min.", "G₀W₀@r²SCAN quasiparticle energies with their ground state, 2 runs (28 atoms): 42 s (18 k-points, 849 bands, 100 eV screening cutoff) and 64 s (2 k-points, 3,204 bands, 260 eV screening cutoff) on 16 vCPUs (AMD EPYC).", "r²SCAN single point with band energies (28 atoms, 36 k-points, bands at 5 k-points): 17 s on 4 vCPUs (AMD EPYC).", "r²SCAN+SOC single point with band energies (28 atoms, 36 k-points, with a search for the band edges over many further k-points): 18 s on 16 vCPUs (AMD EPYC).", "Together these used 48 vCPU-minutes."]}}